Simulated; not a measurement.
{"formula": "Tm2Ni12P7", "space_group": "P-6", "property": "plasma frequency and Fermi velocity", "method": {"name": "r²SCAN", "program": "Our DFT code and BoltzTraP2 26.3.1", "known_error": "In our tests on 28 metals, its plasma frequencies missed the measured ones by 13% in the median and were mostly too high, most of all in the magnets Fe and FeSn, at 1.7 and 2.6 times the measured."}, "notes": ["BoltzTraP2 interpolated the bands from 120 irreducible k-points. The sums over the Fermi surface are at 300 K, without spin–orbit coupling. The plasma frequency is Drude's, unscreened. All electrons are taken to have one mean free path λ, which isn't calculated. Correlations that make electrons heavier are left out.", "The remaining notes are on the crystal's structure and ground state.", "Tm is calculated as trivalent, with its 4f electrons held in the core, so their moment and levels are left out. Its PAW file is pslibrary's, regenerated with an added f projector that was set by agreement with VASP."], "structure": {"cell": {"a": 8.953, "c": 3.641}, "sites": [["Tm", "1a", 0, 0, 0], ["Tm", "1d", "1/3", "2/3", 0.5], ["Ni", "3j", 0.1009, 0.3955, 0], ["Ni", "3j", 0.3919, 0.2109, 0], ["Ni", "3k", 0.0483, 0.7654, 0.5], ["Ni", "3k", 0.5448, 0.1173, 0.5], ["P", "1e", "2/3", "1/3", 0], ["P", "3j", 0.0752, 0.6286, 0], ["P", "3k", 0.2609, 0.0389, 0.5]], "relaxed_in": "r²SCAN", "starting_structure": "a calculated one from the Materials Project"}, "values": {"plasma_frequency_eV": 1.89, "rms_fermi_velocity_1e5_m_per_s": 1.84, "resistivity_times_mean_free_path_1e-16_ohm_m2": 28.7, "lowest_plasma_frequency_eV": 1.16, "highest_plasma_frequency_eV": 2.83, "resistivity_times_mean_free_path_along_best_axis_1e-16_ohm_m2": 14.0, "resistivity_times_mean_free_path_along_worst_axis_1e-16_ohm_m2": 60.2}, "ground_state": {"method": "r²SCAN", "program": "our DFT code", "energy_above_hull_meV_per_atom": 0, "magnetic_order_without_4f_moments": "none"}, "notes_on_the_results": {"notes": ["The plasma frequency is 1.16 eV in the ab plane and 2.83 along c, with a root mean square of 1.89. On their own k-mesh, these sums have 0.48 states per eV and atom at the Fermi level.", "The resistivity times λ is 60.2 × 10⁻¹⁶ Ω m² in the ab plane and 14.0 along c, with a harmonic mean of 28.7."]}, "run_times": {"this_property": ["Our DFT code, r²SCAN single point with band energies, 3 runs (21 atoms, 275 k-points): from 20 s (bands at 42 k-points) to 82 s (bands at 320 k-points) on 16 vCPUs (AMD EPYC), summing to 2.2 min.", "BoltzTraP2, band interpolation and Boltzmann transport, 2 runs (21 atoms, 8 bands): 4 s (42 irreducible k-points) and 4 s (120 irreducible k-points) on 4 vCPUs (AMD EPYC).", "Together these used 37 vCPU-minutes."]}}